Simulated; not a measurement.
{"material": "amorphous Sn₇₉W₁₃Ga₈ oxide", "nominal_atomic_percent": {"Ga": 2.59, "O": 67.64, "Sn": 25.57, "W": 4.21}, "how_its_cells_were_made": "The learned potential PET-MAD-S 1.6 cooled 6 melts of about 100 atoms (starting temperature 3200 to 3700 K) at 70 to 81 K/ps, with its pressure corrected to DFT's, to 45% of their starting temperature, and then to 300 K in a few ps. VASP, in r²SCAN+rVV10 without spin, then relaxed each glass's atoms and volume at 0 K. Springs kept the hot anions from pairing. So fast a quench leaves more disorder than a real glass has, and the composition may really crystallise or unmix.", "cell": "Number 3 of 6. One cell's values scatter about the glass's.", "atoms_in_the_cell": {"Ga": 2, "O": 67, "Sn": 26, "W": 4}, "structure": {"method": "A learned potential's quench, last relaxed in r²SCAN+rVV10 by our DFT code.", "cubic_cell_side_angstrom": 10.904, "positions_angstrom": {"Ga": [[8.7, 5.13, 3.9], [1.48, 8.85, 0.57]], "O": [[10.55, 10.46, 5.32], [0.54, 7.36, 1.3], [9.5, 7.94, 5.74], [2.56, 3.28, 6.45], [9.12, 6.57, 8.07], [0.71, 3.03, 9.01], [2.88, 4.36, 9.49], [6.59, 8.2, 8.54], [9.27, 1.08, 9.64], [7.57, 4.05, 5.36], [10.86, 2.77, 0.75], [5.68, 2.36, 6.71], [10.73, 2.6, 6.21], [5.76, 7.66, 1.53], [3.02, 5.71, 2.96], [7.92, 3.7, 0.47], [3.19, 8.14, 1.47], [2.4, 0.19, 6.25], [4.0, 2.48, 4.52], [6.88, 1.26, 4.76], [4.73, 6.69, 10.25], [9.27, 9.6, 8.24], [3.48, 1.25, 8.52], [2.36, 10.44, 1.22], [2.58, 2.2, 0.22], [8.43, 1.29, 7.01], [8.11, 9.58, 4.16], [7.51, 1.37, 1.42], [6.8, 5.01, 8.68], [0.17, 9.67, 2.61], [10.86, 10.15, 10.88], [4.96, 9.72, 10.52], [3.78, 10.41, 3.47], [7.81, 9.72, 10.85], [4.8, 4.95, 4.99], [1.73, 4.88, 0.83], [1.67, 8.03, 9.81], [7.66, 6.51, 0.06], [9.62, 8.11, 10.19], [1.9, 9.24, 4.85], [9.03, 3.78, 8.29], [4.86, 4.58, 0.76], [4.36, 5.4, 7.65], [10.23, 5.55, 10.41], [5.57, 2.8, 9.95], [9.57, 1.03, 3.01], [0.37, 7.13, 4.0], [1.46, 1.51, 3.76], [8.76, 8.21, 2.3], [6.35, 3.37, 2.87], [2.18, 5.78, 5.77], [1.03, 4.11, 3.79], [7.17, 9.8, 6.41], [5.27, 8.0, 4.47], [4.91, 0.03, 6.1], [7.31, 6.22, 3.59], [3.9, 8.06, 6.71], [0.36, 0.3, 7.86], [7.04, 6.66, 6.37], [6.36, 0.44, 8.51], [0.66, 5.76, 7.81], [9.84, 5.51, 2.31], [9.21, 3.4, 3.42], [9.73, 5.28, 5.53], [4.87, 1.07, 0.92], [0.79, 8.37, 7.15], [6.21, 9.95, 2.5]], "Sn": [[2.92, 4.24, 4.52], [9.96, 8.78, 3.91], [5.07, 6.61, 6.1], [0.28, 6.64, 5.93], [6.88, 8.09, 3.2], [2.42, 4.85, 7.62], [1.77, 10.59, 3.2], [9.46, 6.97, 0.96], [4.14, 6.39, 1.33], [9.12, 2.55, 1.6], [8.21, 5.04, 6.91], [4.95, 4.78, 9.54], [5.96, 2.83, 1.06], [6.31, 8.08, 10.43], [7.62, 0.33, 3.17], [3.94, 9.4, 5.25], [0.09, 7.1, 9.18], [5.93, 3.15, 4.76], [10.71, 2.39, 4.31], [10.11, 2.05, 8.01], [8.39, 4.93, 9.87], [0.97, 5.79, 2.52], [4.37, 9.96, 1.55], [4.85, 0.82, 9.8], [8.1, 8.21, 7.28], [3.74, 1.65, 6.59]], "W": [[1.43, 3.37, 10.7], [9.32, 10.16, 9.98], [6.81, 0.61, 6.76], [0.88, 10.11, 6.54]]}}, "density": {"method": "The volume that VASP's r²SCAN+rVV10 gave after the learned potential's quench.", "known_error": "It was 4% from the measured density (root mean square) in 45 oxide glasses and dense films.", "g_per_cm3": 6.45}, "thermal_conductivity": {"method": "Calculated by the harmonic theory of Allen and Feldman, in r²SCAN+rVV10 without spin, by our plane-wave PAW DFT code. That relaxed the cell's atoms again at its volume, to 0.003 eV/Å, and found its force constants by perturbation theory, at 500 eV and Γ. They were interpolated to 4×4×4 wavevectors, with the long-ranged forces of the Born charges. A mode's diffusivity sums its couplings to the others by the heat flux, and we gave that sum's delta function a Gaussian's standard deviation of 1.1 meV, which is four spacings of the lower half of the modes. The modes have Bose–Einstein statistics, and the structure is frozen at every temperature. Anharmonicity, the long free paths of sound waves, any electrons' heat and a film's interfaces are left out.", "known_error": "It usually reads low, and it failed its check on films. For about 55 bulk oxide glasses at room temperature, it gave a median 0.8 of the measured value, and 0.65 to 1.1 for eight in ten. About a quarter of those were measured as diffusivities, which we multiplied by our own heat capacities. For 19 oxide and nitride films the median was 0.8 too, but that range was 0.5 to 1.6, and it predicted the changes between one laboratory's films no better than assuming none. In–Zn and In–Ga–Zn oxides read 0.45 to 0.75, and no oxide of Hf or Zr could be checked. Other temperatures are nearly unchecked, and the cold values can be much lower still, as Si₃N₄'s was at 100 K.", "at_300_k_w_per_m_k": 0.709, "along_x_y_and_z_at_300_k_w_per_m_k": [0.744, 0.673, 0.709], "by_temperature_w_per_m_k": {"100 K": 0.396, "150 K": 0.521, "200 K": 0.607, "250 K": 0.667, "300 K": 0.709, "400 K": 0.762, "500 K": 0.791, "600 K": 0.809}}, "dielectric_response": {"method": "Perturbation theory in r²SCAN+rVV10 by our DFT code, on a shifted 2×2×2 mesh, with the ions' part from the harmonic modes at Γ. One soft mode can dominate that part in a cell.", "known_error": "These weren't themselves checked against measurements. In 356 oxide cells both constants were a median 2% above those of a method in VASP, whose static constant erred by about 25% against measured oxides. That one was 1.6 to 1.8 times too high for five of nine films with much La or Zr, and only 0.4 to 0.6 of the four highest measured constants, those of Nb₂O₅, SrTa₂O₆, LaLuO₃ and a bismuth borate.", "electronic_dielectric_constant": 4.13, "static_dielectric_constant": 13.8, "mean_born_charges_e": {"Ga": 3.3, "O": -2.03, "Sn": 4.16, "W": 5.42}}, "run_times": ["r²SCAN+rVV10 relaxation, perturbation theory with a field and Allen–Feldman sums in our DFT code (99 atoms): 695 s on 16 vCPUs (AMD EPYC)."]}